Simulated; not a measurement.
{"formula": "Ac6TeO12", "space_group": "R-3", "property": "relaxed structure and formation energy", "method": {"name": "r²SCAN", "program": "dft", "known_error": "On oxides and halides in our tests, it missed measured formation enthalpies by 0.07 eV per atom and volumes by 1% on average."}, "notes": ["A learned potential took the relaxation's first steps, and DFT finished it. No distortion of lower symmetry was looked for, except any that an order of spins or orbitals brings, so the crystal may be unstable against one.", "The values with spin–orbit coupling rest on a further run, with no atom moved. All the others leave it out.", "The hull is built from a list of measured and predicted phases of these elements, in the same method. Most of those were relaxed by a learned potential and then loosely by DFT, which in a few left the potential's cell as it was.", "A label such as O1 counts that element's sites, in the structure's order.", "The formation energy is relative to fcc Ac, trigonal Te and O₂ molecules.", "Our list of phases has no other structure of this formula, so none was compared.", "Actinium has no stable isotope, so this crystal is radioactive.", "The gap in r²SCAN is typically 20 to 30% too narrow, by our tests."], "values": {"formation_energy_eV_per_atom": -3.199, "energy_above_hull_meV_per_atom": 0, "cohesive_energy_eV_per_atom": 6.23, "band_gap_eV": 3.16, "gap_is_direct": false, "least_direct_gap_eV": 3.29, "density_g_per_cm3": 8.26, "volume_Å3_per_atom": 17.79, "magnetic_order": "none", "formation_energy_with_spin_orbit_eV_per_atom": -3.193, "band_gap_with_spin_orbit_eV": 3.09, "least_direct_gap_with_spin_orbit_eV": 3.2, "dimensions_of_bonding": 3, "is_polar": false, "nearest_neighbours_Å": {"Te–O": 1.97, "Ac–O": 2.43}, "neighbours": {"Ac": "7 O at 2.43 to 2.88 Å", "Te": "6 O at 1.97 Å [TeO₆ octahedron, angles 87 to 93°]", "O1": "4 Ac at 2.43 to 2.52 Å", "O2": "1 Te at 1.97 Å and 3 Ac (1 at 2.64, 1 at 2.79 and 1 at 2.88 Å)"}, "shortest_distances_of_other_pairs_Å": {"Ac–Ac": 3.93}, "lowest_mixture_of_other_formulas": [{"formula": "Ac2O3", "space_group": "P-3m1", "share_of_atoms": 0.526, "formation_energy_eV_per_atom": -3.6, "structure_is_from": "the Materials Project"}, {"formula": "Ac2TeO6", "space_group": "P2_12_12_1", "share_of_atoms": 0.474, "formation_energy_eV_per_atom": -2.735, "structure_is_by_analogy": true}], "energy_above_that_mixture_meV_per_atom": -9}, "structure": {"cell": {"a": 10.698, "c": 10.233}, "sites": [["Ac", "18f", 0.0478, 0.2533, 0.6513], ["Te", "3a", 0, 0, 0], ["O", "18f", 0.0392, 0.2289, 0.4064], ["O", "18f", 0.0403, 0.1707, 0.8952]], "relaxed_in": "r²SCAN", "before_relaxation": {"source": "a calculated one from the Alexandria database", "space_group": "R-3", "cell": {"a": 10.747, "c": 10.273}, "sites": [["Ac", "18f", 0.0472, 0.253, 0.651], ["Te", "3a", 0, 0, 0], ["O", "18f", 0.0384, 0.2287, 0.4061], ["O", "18f", 0.0398, 0.1724, 0.8946]]}}, "notes_on_the_results": {"notes": ["Through its 7 O, Ac shares edges with 8 Ac and 1 Te, and corners with 2 Ac and 1 Te. Through its 6 O, Te shares edges with 6 Ac, and corners with 6 Ac.", "No moments survive from a start with parallel spins.", "The band gap is indirect, from a point near k = (0.48, −0.41, 0.03) to Γ. The least direct gap lies at a point near k = (0.08, 0.03, 0). Here k is in the reciprocal axes of the conventional cell."]}, "run_times": {"relaxation_and_ground_state": ["The learned potential PET-MAD, first guess at the structure, which DFT may not use (19 atoms): 11 s on 4 vCPUs (Intel Xeon).", "r²SCAN single point, 2 runs (19 atoms): 11 s (3×3×3 k-mesh) and 58 s (54 k-points, spin-polarised) on 4 vCPUs (AMD EPYC).", "r²SCAN single point (19 atoms, 128 k-points): 9 s on 16 vCPUs (AMD EPYC).", "r²SCAN relaxation (19 atoms, 54 k-points, 8 steps): 27 s on 16 vCPUs (AMD EPYC).", "r²SCAN single point with band energies, 3 runs (19 atoms, 54 k-points): from 7 s (bands at 30 k-points) to 28 s (bands at 32 k-points) on 16 vCPUs, summing to 51 s.", "r²SCAN+SOC single point with band energies (19 atoms, 3×3×3 k-mesh, bands at 10 k-points): 1.9 min on 16 vCPUs (Intel Xeon).", "Together these used 59 vCPU-minutes."]}}